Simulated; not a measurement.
{"formula": "VWIr2", "space_group": "Cmmm", "property": "electric field gradients and quadrupole couplings", "method": {"name": "r²SCAN", "program": "dft", "known_error": "These runs use's own PAW data, which differ from the ground state's."}, "notes": ["The gradients are for atoms at rest. Vzz is the tensor's principal value of largest size. A coupling is the size of eQVzz/h, for the isotope's tabulated quadrupole moment Q (Stone, IAEA, INDC(NDS)-0833, 2021).", "Spin–orbit coupling is left out, which can move the gradients at and beside W and Ir. In our tests it moved some heavy elements' by next to nothing, and Bi's in Bi₂Se₃ by over half.", "We haven't compared a gradient at W with measurement, so the known error doesn't cover it."], "caution": "Some of these results are doubtful; see the notes after them.", "values": {"sites": {"V": {"Vzz_1e21_V_per_m2": -2.03, "asymmetry": 0.68, "isotope": "51V", "quadrupole_coupling_size_MHz": 2.55, "highest_NQR_line_MHz": 0.52}, "W": {"Vzz_1e21_V_per_m2": -6.82, "asymmetry": 0.03}, "Ir": {"Vzz_1e21_V_per_m2": 5.02, "asymmetry": 0.62, "Vzz_axis": "at 31° to its shortest bond (to V)", "isotope": "191Ir", "quadrupole_coupling_size_MHz": 99.0, "highest_NQR_line_MHz": 52.6}}}, "structure": {"cell": {"a": 5.483, "b": 7.605, "c": 2.748}, "sites": [["V", "2a", 0, 0, 0], ["W", "2b", 0.5, 0, 0], ["Ir", "4f", 0.25, 0.25, 0.5]], "relaxed_in": "r²SCAN", "starting_structure": "a calculated one from the Alexandria database"}, "ground_state": {"method": "r²SCAN", "program": "dft", "energy_above_hull_meV_per_atom": 38, "magnetic_order": "none"}, "notes_on_the_results": {"notes": ["By Löwdin's projections in the DFT code, Ir's d orbitals hold 7.90 electrons, and dxy + dx²−y² − (dxz + dyz)/2 − dz² is −0.05, with z along the axis of Vzz. These counts move charge from anions to cations, so they compare only between sites with like neighbours, and to about 0.03 electron. A positive imbalance makes Vzz more positive, but uneven p orbitals, which aren't counted, often outweigh it.", "The gradient at Ir is less sure than the known error says.", "At V and W, a coarser mesh of k-points may change the gradient by up to a quarter, or by 0.04 × 10²¹ V/m² where it is small."]}, "run_times": {"this_property": ["r²SCAN single point with electric field gradients (4 atoms, 17,400 k-points): 4.3 min on 4 vCPUs (Intel Xeon).", "r²SCAN single point with electric field gradients on a coarser k-mesh as a check (4 atoms, 6,750 k-points): 70 s on 4 vCPUs (Intel Xeon).", "r²SCAN single point (4 atoms, 3,456 k-points): 41 s on 4 vCPUs (AMD EPYC).", "Together these used 24 vCPU-minutes."]}}